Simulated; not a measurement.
{"formula": "C12H16BN6NaS3", "space_group": "P-1", "property": "electric field gradients and quadrupole couplings", "method": {"name": "r²SCAN+rVV10", "program": "dft", "known_error": "In our tests on 74 crystals, 83 quadrupole couplings of various elements lay typically 10% from the measured ones, and within 25% four times in five, though small ones can be far off."}, "notes": ["The gradients are for atoms at rest. Vzz is the tensor's principal value of largest size. A coupling is the size of eQVzz/h, for the isotope's tabulated quadrupole moment Q (Stone, IAEA, INDC(NDS)-0833, 2021). A site's number counts its element's sites in the structure's order.", "Our tests had no ²H, and no ¹⁴N in a molecule. Where water or a CH₃, NH₃ or NH₄ group turns, a measured coupling is an average, and can be far smaller.", "The remaining notes are on the crystal's structure and ground state.", "The gap in r²SCAN+rVV10 is typically 20 to 30% too narrow, by our tests."], "values": {"sites": {"Na": {"Vzz_1e21_V_per_m2": -0.78, "asymmetry": 0.57, "isotope": "23Na", "quadrupole_coupling_size_MHz": 1.95, "highest_NQR_line_MHz": 1.03}, "B": {"Vzz_1e21_V_per_m2": -1.63, "asymmetry": 0.04, "Vzz_axis": "towards a neighbouring H", "isotope": "11B", "quadrupole_coupling_size_MHz": 1.6, "highest_NQR_line_MHz": 0.802}, "C1": {"Vzz_1e21_V_per_m2": -1.45, "asymmetry": 0.25}, "C2": {"Vzz_1e21_V_per_m2": 3.43, "asymmetry": 0.19}, "C3": {"Vzz_1e21_V_per_m2": -2.34, "asymmetry": 0.59}, "C4": {"Vzz_1e21_V_per_m2": -1.15, "asymmetry": 0.06}, "C5": {"Vzz_1e21_V_per_m2": 3.64, "asymmetry": 0.24}, "C6": {"Vzz_1e21_V_per_m2": 3.72, "asymmetry": 0.13}, "C7": {"Vzz_1e21_V_per_m2": -2.0, "asymmetry": 0.46}, "C8": {"Vzz_1e21_V_per_m2": -2.43, "asymmetry": 0.43}, "C9": {"Vzz_1e21_V_per_m2": -2.18, "asymmetry": 0.66}, "C10": {"Vzz_1e21_V_per_m2": -2.34, "asymmetry": 0.27}, "C11": {"Vzz_1e21_V_per_m2": -1.1, "asymmetry": 0.36}, "C12": {"Vzz_1e21_V_per_m2": -2.02, "asymmetry": 0.64}, "N1": {"Vzz_1e21_V_per_m2": -6.31, "asymmetry": 0.06, "isotope": "14N", "quadrupole_coupling_size_MHz": 3.12, "highest_NQR_line_MHz": 2.39}, "N2": {"Vzz_1e21_V_per_m2": 4.58, "asymmetry": 0.67, "isotope": "14N", "quadrupole_coupling_size_MHz": 2.26, "highest_NQR_line_MHz": 2.07}, "N3": {"Vzz_1e21_V_per_m2": -6.1, "asymmetry": 0.06, "isotope": "14N", "quadrupole_coupling_size_MHz": 3.01, "highest_NQR_line_MHz": 2.3}, "N4": {"Vzz_1e21_V_per_m2": 4.34, "asymmetry": 0.49, "isotope": "14N", "quadrupole_coupling_size_MHz": 2.14, "highest_NQR_line_MHz": 1.87}, "N5": {"Vzz_1e21_V_per_m2": -5.74, "asymmetry": 0.04, "isotope": "14N", "quadrupole_coupling_size_MHz": 2.84, "highest_NQR_line_MHz": 2.16}, "N6": {"Vzz_1e21_V_per_m2": 4.34, "asymmetry": 0.7, "isotope": "14N", "quadrupole_coupling_size_MHz": 2.15, "highest_NQR_line_MHz": 1.98}, "H1": {"Vzz_1e21_V_per_m2": 2.76, "asymmetry": 0.09, "isotope": "2H", "quadrupole_coupling_size_MHz": 0.191, "highest_NQR_line_MHz": 0.147}, "H2": {"Vzz_1e21_V_per_m2": 2.73, "asymmetry": 0.05, "isotope": "2H", "quadrupole_coupling_size_MHz": 0.189, "highest_NQR_line_MHz": 0.144}, "H3": {"Vzz_1e21_V_per_m2": 2.71, "asymmetry": 0.08, "isotope": "2H", "quadrupole_coupling_size_MHz": 0.187, "highest_NQR_line_MHz": 0.144}, "H4": {"Vzz_1e21_V_per_m2": 2.76, "asymmetry": 0.07, "isotope": "2H", "quadrupole_coupling_size_MHz": 0.191, "highest_NQR_line_MHz": 0.147}, "H5": {"Vzz_1e21_V_per_m2": 1.89, "asymmetry": 0.01, "isotope": "2H", "quadrupole_coupling_size_MHz": 0.13, "highest_NQR_line_MHz": 0.098}, "H6": {"Vzz_1e21_V_per_m2": 2.82, "asymmetry": 0.11, "isotope": "2H", "quadrupole_coupling_size_MHz": 0.195, "highest_NQR_line_MHz": 0.151}, "H7": {"Vzz_1e21_V_per_m2": 2.69, "asymmetry": 0.08, "isotope": "2H", "quadrupole_coupling_size_MHz": 0.186, "highest_NQR_line_MHz": 0.143}, "H8": {"Vzz_1e21_V_per_m2": 2.76, "asymmetry": 0.07, "isotope": "2H", "quadrupole_coupling_size_MHz": 0.191, "highest_NQR_line_MHz": 0.146}, "H9": {"Vzz_1e21_V_per_m2": 2.73, "asymmetry": 0.07, "isotope": "2H", "quadrupole_coupling_size_MHz": 0.189, "highest_NQR_line_MHz": 0.145}, "H10": {"Vzz_1e21_V_per_m2": 2.74, "asymmetry": 0.06, "isotope": "2H", "quadrupole_coupling_size_MHz": 0.189, "highest_NQR_line_MHz": 0.145}, "H11": {"Vzz_1e21_V_per_m2": 2.79, "asymmetry": 0.07, "isotope": "2H", "quadrupole_coupling_size_MHz": 0.193, "highest_NQR_line_MHz": 0.148}, "H12": {"Vzz_1e21_V_per_m2": 2.88, "asymmetry": 0.11, "isotope": "2H", "quadrupole_coupling_size_MHz": 0.199, "highest_NQR_line_MHz": 0.155}, "H13": {"Vzz_1e21_V_per_m2": 2.99, "asymmetry": 0.1, "isotope": "2H", "quadrupole_coupling_size_MHz": 0.207, "highest_NQR_line_MHz": 0.16}, "H14": {"Vzz_1e21_V_per_m2": 2.81, "asymmetry": 0.1, "isotope": "2H", "quadrupole_coupling_size_MHz": 0.194, "highest_NQR_line_MHz": 0.15}, "H15": {"Vzz_1e21_V_per_m2": 3.02, "asymmetry": 0.11, "isotope": "2H", "quadrupole_coupling_size_MHz": 0.208, "highest_NQR_line_MHz": 0.162}, "H16": {"Vzz_1e21_V_per_m2": 3.02, "asymmetry": 0.12, "isotope": "2H", "quadrupole_coupling_size_MHz": 0.208, "highest_NQR_line_MHz": 0.162}, "S1": {"Vzz_1e21_V_per_m2": 22.8, "asymmetry": 0.45, "isotope": "33S", "quadrupole_coupling_size_MHz": 38.2, "highest_NQR_line_MHz": 19.8}, "S2": {"Vzz_1e21_V_per_m2": 22.4, "asymmetry": 0.49, "isotope": "33S", "quadrupole_coupling_size_MHz": 37.5, "highest_NQR_line_MHz": 19.5}, "S3": {"Vzz_1e21_V_per_m2": 22.3, "asymmetry": 0.46, "isotope": "33S", "quadrupole_coupling_size_MHz": 37.4, "highest_NQR_line_MHz": 19.3}}}, "structure": {"cell": {"a": 7.905, "b": 9.962, "c": 11.287, "alpha": 78.68, "beta": 83.16, "gamma": 71.61}, "sites": [["Na", "2i", 0.1955, 0.0464, 0.0447], ["B", "2i", 0.2604, 0.8724, 0.7863], ["C", "2i", 0.0389, 0.8016, 0.6769], ["C", "2i", 0.0986, 0.27, 0.4787], ["C", "2i", 0.1499, 0.8417, 0.4847], ["C", "2i", 0.19, 0.1442, 0.7704], ["C", "2i", 0.2053, 0.397, 0.7269], ["C", "2i", 0.2357, 0.5086, 0.0044], ["C", "2i", 0.2415, 0.8848, 0.5564], ["C", "2i", 0.3756, 0.4722, 0.2008], ["C", "2i", 0.4512, 0.1762, 0.693], ["C", "2i", 0.4708, 0.0335, 0.7114], ["C", "2i", 0.4775, 0.2953, 0.0911], ["C", "2i", 0.4952, 0.6345, 0.7385], ["N", "2i", 0.0265, 0.7889, 0.5601], ["N", "2i", 0.174, 0.8598, 0.6748], ["N", "2i", 0.2775, 0.2439, 0.7288], ["N", "2i", 0.309, 0.0144, 0.7585], ["N", "2i", 0.3611, 0.4285, 0.0953], ["N", "2i", 0.4313, 0.7437, 0.8065], ["H", "2i", 0.0386, 0.3174, 0.5586], ["H", "2i", 0.0738, 0.4199, 0.7741], ["H", "2i", 0.1275, 0.35, 0.405], ["H", "2i", 0.1516, 0.4448, -0.0078], ["H", "2i", 0.1599, 0.8711, 0.8746], ["H", "2i", 0.154, 0.8476, 0.3879], ["H", "2i", 0.1543, 0.6079, 0.0343], ["H", "2i", 0.1939, 0.454, 0.6336], ["H", "2i", 0.224, 0.1867, 0.5015], ["H", "2i", 0.2938, 0.4319, 0.7725], ["H", "2i", 0.3072, 0.5334, 0.9186], ["H", "2i", 0.2931, 0.5749, 0.2212], ["H", "2i", 0.3507, 0.9299, 0.5332], ["H", "2i", 0.4122, 0.0568, 0.2987], ["H", "2i", 0.4421, 0.641, 0.6534], ["H", "2i", 0.4553, 0.7643, 0.3387], ["S", "2i", 0.0254, 0.8222, 0.1713], ["S", "2i", 0.093, 0.2477, 0.2048], ["S", "2i", 0.4964, 0.1999, 0.9785]], "relaxed_in": "r²SCAN+rVV10", "starting_structure": "a measured one from the Crystallography Open Database"}, "ground_state": {"method": "r²SCAN+rVV10", "program": "dft", "energy_above_hull_meV_per_atom": 186, "magnetic_order": "none"}, "notes_on_the_results": {"notes": ["By Löwdin's projections, B's p orbital along the axis of Vzz holds 0.90 electrons, and the two across it 0.61 each on average. These counts move charge from anions to cations, so they compare only between sites with like neighbours, and to about 0.03 electron. In our tests such counts followed large changes of a gradient, but not always those of about 10%."]}, "run_times": {"this_property": ["r²SCAN+rVV10 single point with electric field gradients (78 atoms, 60 k-points): 42 s on 16 vCPUs (AMD EPYC).", "r²SCAN+rVV10 single point (78 atoms, 60 k-points): 76 s on 16 vCPUs (AMD EPYC).", "Together these used 31 vCPU-minutes."]}}